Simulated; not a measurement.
{"title": "First ligand exchange, on β-Si₃N₄(0001) with 6.0 NH₂ and 6.0 NH per nm²: GeI₄ binds at N–H and loses I as HI", "sort": "first ligand exchange", "process": "Steps of this sort occur in a precursor's half-cycle of atomic layer deposition. These molecules and this surface are one of many combinations that were calculated for comparison, and need not be a working process.", "equation": "N–H* + GeI₄ → N–GeI₃* + HI", "notation": "A star marks what is bound to the surface.", "surface": "β-Si₃N₄(0001) with 6.0 NH₂ and 6.0 NH per nm²", "molecules": ["GeI₄, germanium tetraiodide", "HI, hydrogen iodide"], "series": [{"series": "on several surfaces: GeI₄ binds at X–H and loses I as HI", "what_changes": "the surface", "here": "β-Si₃N₄(0001) with 6.0 NH₂ and 6.0 NH per nm²"}, {"series": "on β-Si₃N₄(0001) with 6.0 NH₂ and 6.0 NH per nm²: MI₄ binds at N–H and loses I as HI", "what_changes": "the central atom M", "here": "Ge"}, {"series": "on β-Si₃N₄(0001) with 6.0 NH₂ and 6.0 NH per nm²: GeL₄ binds at N–H and loses L as HL", "what_changes": "the ligand L", "here": "I"}], "method": {"slab": "The slab was cut from the bulk crystal, with five atomic planes. Its lowest layers are held at the bulk's places, and their cut bonds are capped with H. Its top was annealed with the learned potential PET-MAD-S 1.6, and r²SCAN+rVV10 then chose among several forms. The cell has r²SCAN+rVV10's own lattice constants. The crystal's own narrow channels run straight through the slab, to its held back. For this record DFT relaxed all but the 60 held atoms of the slab's 159 (Si₄₅N₆₉H₄₅), in a periodic cell of 13.16 by 13.16 Å at 120° (1.50 nm²) that is 27.5 Å high. Any DFT that went into making the slab beforehand, as for its lattice constants, was done in our DFT code, another plane-wave PAW code.", "dft": "Plane-wave PAW DFT in VASP 6.6.1, with a cutoff of 500 eV, the Γ point alone, Gaussian smearing of 0.01 eV and a dipole correction. Each gas is one molecule in a box, at the same cutoff. The PAW datasets are VASP's Ge_d, H_GW, I, N_GW_new and Si, whose projectors are applied in real space on slabs. Structures were converged on r²SCAN+rVV10's own forces, to 0.03 eV/Å unless a doubt says otherwise, by our optimiser, in which a learned potential only chooses the next point. Each energy is then a single point from a fresh start, with its total moment held at a whole number. Where a closed shell on a slab had orbitals that polarise easily, or a narrow gap, a start with opposed moments was tried too, and a triplet if that won, if the gap was narrow or, in r²SCAN+rVV10, if one atom had filled and empty levels close together. A molecule with a small gap was tried at other total moments. Other methods began from r²SCAN+rVV10's moments, and on a slab kept an open shell's total. The lowest state is given, and that search can miss a lower one. The values in HSE06-D3(BJ), rev-vdW-DF2 and RPBE are such single points on r²SCAN+rVV10's structures, and not those methods' own minima or saddles. RPBE has no dispersion term, so can put a state that dispersion binds, as it does a large adsorbed molecule, far too high. The values on a finer k-mesh are single points on the same structures. Short launches in RPBE start each run, seed its spins, and print the charges of r²SCAN+rVV10's orbitals, which they then hold still. Their energies and forces, of which VASP can warn, aren't used.", "search": "Paths were searched with the potential PET-MAD (PET-MAD-S 1.6, learned from r²SCAN without spin), with D3(BJ) added. From 16 choices of reacting atoms it relaxed 214 poses with the bonds half made, tried to climb from 32 of them to saddles, and drove the bonds from 20 other starts, and found 30 paths, repeats included. The choices were of these sorts: at an NH₂ bonded to one Si, with that group's own hydrogen; at an NH₂ bonded to one Si, with the proton brought to an NH bonded to two Si; at an NH₂ bonded to one Si, with the proton brought to an NH₂ bonded to one Si; at an NH bonded to two Si, with that group's own hydrogen; at an NH bonded to two Si, with the proton brought to an NH₂ bonded to one Si; at an NH bonded to two Si, with the proton brought to an NH bonded to two Si. A second learned potential made 149 further searches for saddles and relaxed 200 poses of the adsorbed gas. The path that is given began as the second potential's proposal. 5 of the lowest paths were then tried in DFT. Each saddle has a negative curvature in DFT, and was followed down on both sides. A lower path, or another reaction altogether, may exist. Any barrier between the gas and the path's start wasn't searched for in DFT.", "clusters": "A value “on a cluster” is the slab's in HSE06-D3(BJ), plus the named method's less HSE06-D3(BJ)'s on H11GeI4N3Si3, which is cut from each structure around the reacting atoms, with H on its 8 cut bonds. A gas is its own cluster. Those runs are PySCF's, all-electron and scalar-relativistic (X2C), with density fitting and no counterpoise correction. The functionals are in x2c-TZVPPall with added diffuse functions, and the VV10 and rVV10 terms are evaluated on densities that were converged without them. Whatever the cluster leaves out, such as most of a molecule's binding by dispersion, stays the hybrid's. As a test of the cut, the change from r²SCAN+rVV10 to HSE06-D3(BJ) in the barrier differs by 0.05 eV between cluster and slab, or 5% of that value. In six other cases, ωB97M-V's values on a cluster lay a mean 0.07 eV (6%) from its values on the whole slab in our DFT code, mostly binding more, and 0.19 eV (25%) for one adsorption.", "zero_point_terms": "They are harmonic, from the vibrations of 13 atoms at and around the reacting bonds, with all the others held. Each is for r²SCAN+rVV10's own states, and needn't suit a method whose value is between others. DFT's are from central differences of 0.03 Å, which soften the turning of an X–H, so that a free H₂'s or HF's reads up to about 200i cm⁻¹. "}, "known_errors": ["This sort of step missed our check against measurements. Against 4 measured apparent activation energies, of silanes with silica's OH and of water with Al–CH₃, with zero-point terms added, r²SCAN+rVV10 was off by 0.27 eV on average (31% of their mean size), and too low in 2. On the same structures the error was 0.26 eV (30%) in HSE06-D3(BJ), 0.28 eV (33%) in rev-vdW-DF2, 0.48 eV (56%) in RPBE. Of 5 differences over 0.3 eV between those cases, r²SCAN+rVV10 had the right sign in 3, and was off by 0.45 eV (55%) on average. One reference was measured in supercritical CO₂, and one is our slope through two measured rates. No barrier of a metal precursor, or on a nitride, was checked. As a rough test of energies, one molecule's ligand exchanges in r²SCAN+rVV10 released this share of a whole cycle's measured heat, which includes the film's condensation: 72% for Al₂O₃. These checks, and any counts of repeated searches, are from calculations in our DFT code, another code. On our DFT code's structures for 81 cases, VASP's barriers and energies differed from that code's by a mean 0.016 eV in r²SCAN+rVV10 (1.4% of their mean size), by 0.009 eV or less in HSE06-D3(BJ) and RPBE (under 1%), and by 0.031 eV in rev-vdW-DF2 (3%). In the 38 quickest of 64 cases that were repeated whole, r²SCAN+rVV10's values differed by a median 0.013 eV (1%). But three of those searches ended with another path or site, and had values up to fourfold, or 1.5 eV, apart.", "In 97 random steps of this kind, searched with one potential, a second search with twice the tries found a path more than 0.1 eV lower, or one with no barrier, in 16, where barriers averaged 0.9 eV. Three slower ones hadn't ended, and neither search can find a mechanism that wasn't among its routes.", "In our DFT code, a finer k-mesh moved barriers and reaction energies by under 0.01 eV on average (under 1%), and by 0.17 eV at most.", "Energies are electronic ones, extrapolated to no smearing, with no zero-point, thermal or entropy terms and no spin–orbit coupling. They hold for this slab and coverage, and the slab's size wasn't varied for this case."], "reacting_bonds": {"site_and_mechanism": "at an NH₂ bonded to one Si, with the proton brought to an NH bonded to two Si (as the search began, since a pair that it drew together doesn't meet on the path)", "bonds_to_form": ["Ge160–N134"], "bonds_to_break": ["N134–H137", "Ge160–I161"], "pairs_that_the_search_drew_together": ["H137–I161", "H137–N104"]}, "outcome": "Three saddles were found on the path.", "values": [{"quantity": "barrier", "definition": "The energy of saddle 1 less that of the adsorbed complex. It's the path's largest rise from a minimum to a later saddle. The path itself starts 0.05 eV above the latter, and no barrier between those two was calculated. In RPBE, another of the path's saddles or minima gives a larger value, which is the one given.", "eV": {"r²SCAN+rVV10": 1.01, "HSE06-D3(BJ)": 0.94, "rev-vdW-DF2": 0.95, "RPBE": 1.57, "ωB97M-V on a cluster": 1.05, "r²SCAN+rVV10 on a finer k-mesh": 1.01}, "agreement": "The slab's 3 methods with dispersion span 0.07 eV, or 7% of r²SCAN+rVV10's value.", "zero_point_term_to_add_eV": {"r²SCAN+rVV10": 0.02}}, {"quantity": "saddle's energy from the gas", "definition": "The energy of saddle 1 less that of the reactants apart. It's negative where the saddle lies below the gas's level. In RPBE, another of the path's saddles or minima gives a larger value, which is the one given.", "eV": {"r²SCAN+rVV10": 0.4, "HSE06-D3(BJ)": 0.12, "rev-vdW-DF2": 0.35, "RPBE": 1.8, "ωB97M-V on a cluster": 0.29, "r²SCAN+rVV10 on a finer k-mesh": 0.4}, "agreement": "The slab's 3 methods with dispersion agree on the sign, and span 0.28 eV, or 70% of r²SCAN+rVV10's value. RPBE, without dispersion, has the same sign as r²SCAN+rVV10.", "zero_point_term_to_add_eV": {"r²SCAN+rVV10": 0.03}}, {"quantity": "reverse barrier", "definition": "The energy of saddle 1 less that of the path's end. It's the largest such rise on the way back from the path's end. In RPBE, another of the path's saddles or minima gives a larger value, which is the one given.", "eV": {"r²SCAN+rVV10": 0.71, "HSE06-D3(BJ)": 0.83, "rev-vdW-DF2": 0.54, "RPBE": 0.6, "ωB97M-V on a cluster": 0.87, "r²SCAN+rVV10 on a finer k-mesh": 0.72}, "agreement": "The slab's 3 methods with dispersion span 0.29 eV, or 41% of r²SCAN+rVV10's value.", "zero_point_term_to_add_eV": {"r²SCAN+rVV10": -0.02}}, {"quantity": "largest rise", "definition": "Each method's own largest rise from one state to a later one, between the reactants and the products, among the states that it calculated. In r²SCAN+rVV10 it's from the adsorbed complex to saddle 1.", "eV": {"r²SCAN+rVV10": 1.01, "HSE06-D3(BJ)": 0.94, "rev-vdW-DF2": 0.95, "RPBE": 1.8, "ωB97M-V on a cluster": 1.05, "r²SCAN+rVV10 on a finer k-mesh": 1.01}, "agreement": "The slab's 3 methods with dispersion span 0.07 eV, or 7% of r²SCAN+rVV10's value.", "zero_point_term_to_add_eV": {"r²SCAN+rVV10": 0.02}}, {"quantity": "adsorption energy", "definition": "The energy of the adsorbed complex less that of the reactants apart. It's negative where the gas binds, before it reacts. Only places near the reacting sites were searched.", "eV": {"r²SCAN+rVV10": -0.61, "HSE06-D3(BJ)": -0.82, "rev-vdW-DF2": -0.6, "RPBE": 0.22, "ωB97M-V on a cluster": -0.76, "r²SCAN+rVV10 on a finer k-mesh": -0.61}, "agreement": "The slab's 3 methods with dispersion agree on the sign, and span 0.22 eV, or 36% of r²SCAN+rVV10's value. RPBE, without dispersion, has the opposite sign to r²SCAN+rVV10.", "zero_point_term_to_add_eV": {"r²SCAN+rVV10": 0.01}}, {"quantity": "reaction energy", "definition": "The energy of the products apart less that of the reactants apart. It's negative where the step releases energy. The surface after was relaxed from this path's end, and may not be in its lowest form.", "eV": {"r²SCAN+rVV10": 0.19, "HSE06-D3(BJ)": -0.07, "rev-vdW-DF2": 0.23, "RPBE": 1.06, "ωB97M-V on a cluster": -0.07, "r²SCAN+rVV10 on a finer k-mesh": 0.19}, "agreement": "The slab's 3 methods with dispersion disagree on the sign, and span 0.30 eV, or 158% of r²SCAN+rVV10's value. RPBE, without dispersion, has the same sign as r²SCAN+rVV10. ωB97M-V on a cluster has the opposite sign to r²SCAN+rVV10.", "zero_point_term_to_add_eV": {"r²SCAN+rVV10": -0.16}}, {"quantity": "reaction energy before anything leaves", "definition": "The energy of the path's end less that of the reactants apart. At the path's end the acid is a salt, with its proton on N104, 7.2 Å from the halide.", "eV": {"r²SCAN+rVV10": -0.31, "HSE06-D3(BJ)": -0.71, "rev-vdW-DF2": -0.19, "RPBE": 1.19, "ωB97M-V on a cluster": -0.58, "r²SCAN+rVV10 on a finer k-mesh": -0.31}, "agreement": "The slab's 3 methods with dispersion agree on the sign, and span 0.52 eV, or 168% of r²SCAN+rVV10's value. RPBE, without dispersion, has the opposite sign to r²SCAN+rVV10.", "zero_point_term_to_add_eV": {"r²SCAN+rVV10": 0.04}}, {"quantity": "desorption energy of what leaves", "definition": "The energy of the products apart less that of the path's end. It includes the surface's relaxation afterwards, and no barrier to it was searched for. At the path's end the acid is a salt, with its proton on N104, 7.2 Å from the halide.", "eV": {"r²SCAN+rVV10": 0.5, "HSE06-D3(BJ)": 0.64, "rev-vdW-DF2": 0.42, "RPBE": -0.13, "ωB97M-V on a cluster": 0.52, "r²SCAN+rVV10 on a finer k-mesh": 0.5}, "agreement": "The slab's 3 methods with dispersion agree on the sign, and span 0.22 eV, or 44% of r²SCAN+rVV10's value. RPBE, without dispersion, has the opposite sign to r²SCAN+rVV10.", "zero_point_term_to_add_eV": {"r²SCAN+rVV10": -0.2}}], "rate_constants": {"about": "log₁₀ of rates in s⁻¹ over one saddle at one site, by harmonic transition-state theory. Each takes its method's energies, and r²SCAN+rVV10's quantum vibrations of the atoms that the zero-point terms cover, with those under 50 cm⁻¹ raised to that. The spread is that of the methods with dispersion. It isn't the whole error, since tunnelling, other paths, anharmonic motion and the other atoms' entropy are left out. None is given where a barrier is too low for the theory, or from a molecule that the method binds by under 3kT. They haven't been checked against measurements, and aren't rates of growth or etching.", "tables": [{"of": "From the gas over saddle 1. It's for a free site and an ideal gas at 1 Torr, and holds while adsorbed molecules mostly desorb again. None is given where they would mostly fill the site. In RPBE another saddle or minimum gives a larger rise, so there the step is probably slower.", "rates": [{"celsius": 100, "log10_per_second": {"r²SCAN+rVV10": -7.4, "HSE06-D3(BJ)": -3.5, "rev-vdW-DF2": -6.7, "RPBE": -23.6, "ωB97M-V on a cluster": -5.8}, "spread_in_decades": 3.9}, {"celsius": 200, "log10_per_second": {"r²SCAN+rVV10": -6.0, "HSE06-D3(BJ)": -3.0, "rev-vdW-DF2": -5.4, "RPBE": -18.8, "ωB97M-V on a cluster": -4.8}, "spread_in_decades": 3.0}, {"celsius": 300, "log10_per_second": {"r²SCAN+rVV10": -5.1, "HSE06-D3(BJ)": -2.6, "rev-vdW-DF2": -4.6, "RPBE": -15.7, "ωB97M-V on a cluster": -4.1}, "spread_in_decades": 2.5}, {"celsius": 400, "log10_per_second": {"r²SCAN+rVV10": -4.4, "HSE06-D3(BJ)": -2.3, "rev-vdW-DF2": -4.0, "RPBE": -13.4, "ωB97M-V on a cluster": -3.6}, "spread_in_decades": 2.1}]}, {"of": "From the adsorbed complex over saddle 1. The molecule can desorb instead, so this doesn't rank gases by how readily they react. In RPBE another saddle or minimum gives a larger rise, so there the step is probably slower.", "rates": [{"celsius": 100, "log10_per_second": {"r²SCAN+rVV10": -1.9, "HSE06-D3(BJ)": -0.9, "rev-vdW-DF2": -1.1, "RPBE": null, "ωB97M-V on a cluster": -2.4}, "spread_in_decades": 1.5}, {"celsius": 200, "log10_per_second": {"r²SCAN+rVV10": 1.0, "HSE06-D3(BJ)": 1.8, "rev-vdW-DF2": 1.7, "RPBE": null, "ωB97M-V on a cluster": 0.6}, "spread_in_decades": 1.2}, {"celsius": 300, "log10_per_second": {"r²SCAN+rVV10": 2.9, "HSE06-D3(BJ)": 3.6, "rev-vdW-DF2": 3.4, "RPBE": null, "ωB97M-V on a cluster": 2.6}, "spread_in_decades": 1.0}, {"celsius": 400, "log10_per_second": {"r²SCAN+rVV10": 4.2, "HSE06-D3(BJ)": 4.8, "rev-vdW-DF2": 4.7, "RPBE": null, "ωB97M-V on a cluster": 3.9}, "spread_in_decades": 0.9}]}, {"of": "Backwards from the path's end over saddle 1. The molecule can desorb instead, so this doesn't rank gases by how readily they react. In RPBE another saddle or minimum gives a larger rise, so there the step is probably slower.", "rates": [{"celsius": 100, "log10_per_second": {"r²SCAN+rVV10": 2.6, "HSE06-D3(BJ)": 1.1, "rev-vdW-DF2": 5.0, "RPBE": null, "ωB97M-V on a cluster": 0.5}, "spread_in_decades": 4.5}, {"celsius": 200, "log10_per_second": {"r²SCAN+rVV10": 4.7, "HSE06-D3(BJ)": 3.5, "rev-vdW-DF2": 6.6, "RPBE": null, "ωB97M-V on a cluster": 3.0}, "spread_in_decades": 3.6}, {"celsius": 300, "log10_per_second": {"r²SCAN+rVV10": 6.0, "HSE06-D3(BJ)": 5.1, "rev-vdW-DF2": 7.6, "RPBE": null, "ωB97M-V on a cluster": 4.7}, "spread_in_decades": 2.9}, {"celsius": 400, "log10_per_second": {"r²SCAN+rVV10": 7.0, "HSE06-D3(BJ)": 6.2, "rev-vdW-DF2": 8.3, "RPBE": null, "ωB97M-V on a cluster": 5.8}, "spread_in_decades": 2.5}]}]}, "notes": ["A separate search over sites and conformers found no product of this equation alone that lies more than 0.05 eV below this path's.", "DFT's first path began with a bond already parted or formed, and the way there raised its top to +0.41 eV from the reactants apart in r²SCAN+rVV10. It then tried the proposed paths that start whole and whose saddles lay below that. That gave a path whose saddles and end reach +0.49 eV, and whose last energy, with any further reactions, is +0.17 eV. It was less sound or not clearly better, so this record gives the first. The first's last energy is +0.19 eV.", "HSE06-D3(BJ)'s exact exchange is on VASP's coarser grid (PRECFOCK = Fast). "], "states": {"about": "All of these are r²SCAN+rVV10's, unless a key names another method. An atom's number is its place in the cell, and a bonded neighbour is any atom within about 1.3 times the sum of the covalent radii, which at a saddle can be a mere contact. Energies count from the surface before the step, with any arriving gas far away. An imaginary wavenumber is from DFT's curvature along a direction that the optimiser's model gave, so its size is roughly a lower limit. Stiff vibrations are the harmonic ones above 1300 cm⁻¹, of the atoms around the reacting bonds alone. A slab's gap and edges are those of the whole thin slab at its k-points, surface states and underside included, so they aren't the material's own. Where a molecule has no bound empty level, its LUMO is a state of its box. The dipole is the whole cell's, and is positive where its positive end is on top. Bader's charges are from VASP's smooth valence density, in basins that critic2 found, and in tests lay up to 0.23 e from those of our DFT code (about 6% of Si's, and 10% of H's). ", "in_order": [{"state": "the surface before the step", "is": "a minimum", "lengths_Å": {"N134–H137": 1.01, "H137–N104": 3.8}, "stiff_vibrations_per_cm": [1527, 3393, 3502, 3603], "bonded_neighbours_Å": {"N104": "H128 1.02, Si68 1.71, Si91 1.71", "N134": "H140 1.01, H137 1.01, Si86 1.73", "H137": "N134 1.01"}, "bader_charges_e": {"N104": -2.02, "N134": -1.65, "H137": 0.41}, "gap_eV": {"r²SCAN+rVV10": 3.7, "HSE06-D3(BJ)": 4.14}, "band_edges_from_the_vacuum_eV": {"r²SCAN+rVV10": {"highest_filled": -4.24, "lowest_empty": -0.54}, "HSE06-D3(BJ)": {"highest_filled": -4.87, "lowest_empty": -0.73}}, "dipole_e_Å": 0.75}, {"state": "the arriving gas", "is": "a molecule of GeI₄", "lengths_Å": {"Ge160–I161": 2.51}, "bonded_neighbours_Å": {"Ge160": "I163 2.51, I164 2.51, I162 2.51, I161 2.51", "I161": "Ge160 2.51"}, "bader_charges_e": {"Ge160": 0.95, "I161": -0.24}, "homo_lumo_gap_eV": {"r²SCAN+rVV10": 2.72, "HSE06-D3(BJ)": 3.45}}, {"state": "the adsorbed complex", "is": "a minimum off the path, the lowest that was found with the gas whole, which may lie at another site", "energy_eV": -0.61, "lengths_Å": {"Ge160–I161": 2.53, "I162–N133": 3.08, "I163–H155": 2.87}, "stiff_vibrations_per_cm": [1529, 3398, 3494, 3592], "bonded_neighbours_Å": {"N133": "H136 1.02, H139 1.02, Si85 1.75", "H155": "N152 1.01", "Ge160": "I162 2.52, I164 2.52, I161 2.53, I163 2.54", "I161": "Ge160 2.53", "I162": "Ge160 2.52", "I163": "Ge160 2.54"}, "bader_charges_e": {"N133": -1.62, "H155": 0.43, "Ge160": 0.91, "I161": -0.27, "I162": -0.14, "I163": -0.28, "sum over the atoms from the gas": -0.04}, "gap_eV": {"r²SCAN+rVV10": 0.56, "HSE06-D3(BJ)": 1.35}, "dipole_e_Å": 0.37}, {"state": "the path's start", "is": "a minimum", "energy_eV": -0.56, "lengths_Å": {"Ge160–N134": 3.92, "N134–H137": 1.01, "Ge160–I161": 2.51, "H137–I161": 3.65, "H137–N104": 2.27}}, {"state": "saddle 1", "is": "a saddle", "energy_eV": 0.4, "lengths_Å": {"Ge160–N134": 2.35, "N134–H137": 1.03, "Ge160–I161": 2.65, "H137–I161": 4.07, "H137–N104": 2.11}, "angles_deg": {"H137–N134–Ge160": 101, "I161–Ge160–N134": 84}, "stiff_vibrations_per_cm": [1560, 3303, 3324, 3414], "bonded_neighbours_Å": {"N104": "H128 1.02, Si68 1.72, Si91 1.72", "N134": "H140 1.02, H137 1.03, Si86 1.85, Ge160 2.35", "H137": "N134 1.03", "Ge160": "N134 2.35, I162 2.54, I163 2.62, I161 2.65, I164 2.65", "I161": "Ge160 2.65"}, "bader_charges_e": {"N104": -2.01, "N134": -1.57, "H137": 0.49, "Ge160": 1.08, "I161": -0.33}, "gap_eV": {"r²SCAN+rVV10": 0.5, "HSE06-D3(BJ)": 1.32}, "dipole_e_Å": -0.28}, {"state": "intermediate 1", "is": "a minimum", "energy_eV": 0.09, "lengths_Å": {"Ge160–N134": 2.03, "N134–H137": 1.05, "Ge160–I161": 2.74, "H137–I161": 4.32, "H137–N104": 1.86}}, {"state": "saddle 2", "is": "a saddle", "energy_eV": 0.28, "lengths_Å": {"Ge160–N134": 1.97, "N134–H137": 1.3, "Ge160–I161": 2.8, "H137–I161": 4.47, "H137–N104": 1.32}, "angles_deg": {"H137–N134–Ge160": 116, "I161–Ge160–N134": 93}, "imaginary_wavenumber_per_cm": 1038, "stiff_vibrations_per_cm": [1539, 1619, 3095, 3330], "bonded_neighbours_Å": {"N104": "H128 1.04, H137 1.32, Si68 1.77, Si91 1.78", "N134": "H140 1.03, H137 1.30, Si86 1.83, Ge160 1.97", "H137": "N134 1.30, N104 1.32", "Ge160": "N134 1.97, I162 2.62, I164 2.65, I163 2.70, I161 2.80", "I161": "Ge160 2.80"}, "bader_charges_e": {"N104": -1.91, "N134": -1.63, "H137": 0.5, "Ge160": 1.22, "I161": -0.46}, "gap_eV": {"r²SCAN+rVV10": 1.16, "HSE06-D3(BJ)": 1.86}, "dipole_e_Å": -0.63}, {"state": "intermediate 2", "is": "a minimum", "energy_eV": 0.1, "lengths_Å": {"Ge160–N134": 1.9, "N134–H137": 1.79, "Ge160–I161": 2.84, "H137–I161": 4.93, "H137–N104": 1.06}}, {"state": "saddle 3", "is": "a saddle", "energy_eV": 0.17, "lengths_Å": {"Ge160–N134": 1.87, "N134–H137": 1.81, "Ge160–I161": 3.38, "H137–I161": 5.21, "H137–N104": 1.05}, "angles_deg": {"H137–N134–Ge160": 113, "I161–Ge160–N134": 88}, "stiff_vibrations_per_cm": [1612, 2887, 2937, 3362], "bonded_neighbours_Å": {"N104": "H128 1.05, H137 1.05, Si68 1.81, Si91 1.83", "N134": "H140 1.03, Si86 1.78, Ge160 1.87", "H137": "N104 1.05", "Ge160": "N134 1.87, I162 2.55, I164 2.56, I163 2.62", "I161": "none"}, "bader_charges_e": {"N104": -1.88, "N134": -1.7, "H137": 0.54, "Ge160": 1.27, "I161": -0.68}, "gap_eV": {"r²SCAN+rVV10": 1.02, "HSE06-D3(BJ)": 1.72}, "dipole_e_Å": -0.84}, {"state": "the path's end", "is": "a minimum", "energy_eV": -0.31, "lengths_Å": {"Ge160–N134": 1.84, "N134–H137": 1.85, "Ge160–I161": 5.27, "H137–I161": 7.21, "H137–N104": 1.04}, "stiff_vibrations_per_cm": [1613, 2941, 3032, 3343], "bonded_neighbours_Å": {"N104": "H137 1.04, H128 1.05, Si68 1.81, Si91 1.83", "N134": "H140 1.03, Si86 1.77, Ge160 1.84", "H137": "N104 1.04", "Ge160": "N134 1.84, I164 2.51, I163 2.51, I162 2.53", "I161": "none"}, "bader_charges_e": {"N104": -1.84, "N134": -1.7, "H137": 0.51, "Ge160": 1.27, "I161": -0.79}, "gap_eV": {"r²SCAN+rVV10": 0.84, "HSE06-D3(BJ)": 1.53}, "dipole_e_Å": -0.87}, {"state": "the surface after the step", "is": "a minimum", "lengths_Å": {"Ge160–N134": 1.78}, "stiff_vibrations_per_cm": [2991, 3279], "bonded_neighbours_Å": {"N104": "H128 1.03, Si68 1.72, Si91 1.73", "N134": "H140 1.04, Si86 1.75, Ge160 1.78", "Ge160": "N134 1.78, I162 2.53, I164 2.54, I163 2.55"}, "bader_charges_e": {"N104": -2.0, "N134": -1.74, "Ge160": 1.32}, "gap_eV": {"r²SCAN+rVV10": 1.34, "HSE06-D3(BJ)": 2.24}, "band_edges_from_the_vacuum_eV": {"r²SCAN+rVV10": {"highest_filled": -4.89, "lowest_empty": -3.55}, "HSE06-D3(BJ)": {"highest_filled": -5.5, "lowest_empty": -3.27}}, "dipole_e_Å": 0.22}, {"state": "the leaving gas", "is": "a molecule of HI", "lengths_Å": {"H137–I161": 1.61}, "stiff_vibrations_per_cm": [2341], "bonded_neighbours_Å": {"H137": "I161 1.61", "I161": "H137 1.61"}, "bader_charges_e": {"H137": -0.04, "I161": 0.04}, "homo_lumo_gap_eV": {"r²SCAN+rVV10": 5.61, "HSE06-D3(BJ)": 6.2}}]}, "structures": {"about": "Positions in Å of the reacting groups and the atoms that hold them, with the vacuum along +z. The slab is periodic in its plane, so two bonded atoms may be printed a cell apart. The minima and saddles are r²SCAN+rVV10's.", "the path's start": "Si68 2.66 7.40 11.56; Si86 1.53 9.81 13.01; Si91 1.14 5.16 13.02; N104 2.17 6.53 12.94; H128 2.92 6.49 13.63; N134 2.08 8.98 14.42; H137 1.75 8.04 14.58; H140 2.01 9.55 15.26; Ge160 2.82 8.54 18.24; I161 4.72 8.02 16.69; I162 2.22 10.99 17.93; I163 0.78 7.17 17.65; I164 3.39 8.17 20.66", "saddle 1": "Si68 2.66 7.39 11.57; Si86 1.52 9.83 13.04; Si91 1.14 5.14 13.01; N104 2.17 6.52 12.96; H128 2.96 6.39 13.60; N134 1.95 8.88 14.57; H137 1.57 7.94 14.41; H140 2.96 8.74 14.54; Ge160 1.85 9.02 16.92; I161 4.37 9.79 16.70; I162 0.82 11.21 17.68; I163 -0.31 7.54 16.76; I164 2.55 7.67 19.08", "saddle 2": "Si68 2.69 7.41 11.54; Si86 1.51 9.82 13.04; Si91 1.12 5.15 13.03; N104 2.18 6.58 13.02; H128 3.04 6.29 13.53; N134 2.00 8.73 14.42; H137 1.90 7.57 13.83; H140 3.02 8.81 14.42; Ge160 1.76 8.73 16.37; I161 4.25 9.94 16.80; I162 0.72 10.88 17.45; I163 -0.57 7.47 16.88; I164 2.95 6.53 17.26", "saddle 3": "Si68 2.70 7.43 11.52; Si86 1.53 9.83 13.07; Si91 1.09 5.08 13.02; N104 2.19 6.53 13.01; H128 3.06 6.24 13.53; N134 2.02 8.87 14.49; H137 1.82 7.27 13.65; H140 3.05 8.88 14.50; Ge160 1.69 8.79 16.33; I161 4.70 10.24 16.82; I162 1.06 10.92 17.58; I163 -0.54 7.56 16.89; I164 3.11 6.89 17.28", "the path's end": "Si68 2.70 7.42 11.51; Si86 1.55 9.85 13.02; Si91 1.08 5.06 13.02; N104 2.18 6.53 12.99; H128 3.03 6.25 13.52; N134 2.14 8.90 14.39; H137 1.78 7.26 13.62; H140 3.15 8.84 14.23; Ge160 2.02 8.98 16.22; I161 6.63 11.43 16.95; I162 2.10 11.27 17.30; I163 -0.05 7.87 17.10; I164 4.02 7.70 17.04"}, "run_times": ["search for the step's paths with the learned potential PET-MAD and D3(BJ) (164 atoms): 12,412 s on 16 vCPUs (AMD EPYC).", "first guesses at the step's saddles with the learned potential PET-MAD and D3(BJ) (164 atoms): 968 s on 16 vCPUs (AMD EPYC).", "searches for saddles and their ends with a learned potential, and not DFT, 3 runs (164 atoms): 19 to 382 s each on one shared H100.", "relaxations with a learned potential, and not DFT, 2 runs (162 to 164 atoms): 11 to 36 s each on one shared H100.", "checks of the proposed structures with the learned potential PET-MAD and D3(BJ), 2 runs (164 atoms): 38 to 331 s each on 8 vCPUs (AMD EPYC, Intel Xeon).", "search for the lowest product with the learned potential PET-MAD and D3(BJ) (164 atoms): 772 s on 16 vCPUs (AMD EPYC).", "single points of a molecule or a capped cluster in HSE06-D3(BJ), ωB97M-V, r²SCAN+rVV10, in a triple-zeta basis, in PySCF, 3 runs (2 to 17 atoms): 9 to 190 s each on 8 vCPUs (AMD EPYC, Intel Xeon).", "single points of a molecule or a capped cluster in HSE06-D3(BJ), ωB97M-V, r²SCAN+rVV10, in a triple-zeta basis, in PySCF, 6 runs (20 to 22 atoms): 287 to 534 s each on 16 vCPUs (AMD EPYC, Intel Xeon)."]}